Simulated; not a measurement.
{"formula": "Ca3GdTi4O12", "space_group": "Pm", "property": "orbital make-up of the electronic states", "method": {"name": "r²SCAN+U (U = 1.4 eV on Ti), with Löwdin's projections of the states", "program": "our DFT code", "known_error": "In our tests on eleven compounds of Cr to Ni, VASP's U, which acts on other orbitals than our DFT code's, gave the d states 1 to 9 points more of the valence edge, in one made the lowest empty state another band's, and moved the d states' centre up by up to 0.4 eV and the anion's p down by up to 0.6 in the five where those were compared, while another choice of orbitals often changes a share by 10 to 60% of itself."}, "notes": ["Our DFT code projects the states on free atoms' orbitals, made orthogonal by Löwdin's method, and our own script averages over energy, so counts and shares are approximate.", "A shell's centre is the mean energy of the middle 80% of its filled states, over all its element's atoms, and its marks are the means around their 10% and 90% points. Its count includes its share of the bonds, so a formally empty shell has one too.", "What a shell has below the lowest energy that is counted, as in the 2s bands of N, O and F, is left out, so its count can be short.", "r²SCAN puts Gd's filled 4f states about 3 eV too high, and its empty ones too low.", "Energies are from the Fermi level, and states are counted down to −12 eV. A shell may have gaps between its marks, so its centre is a mean and needn't be a level. Weight in a distant band can pull a mark far out, and the centre too.", "The U lowers the filled states of the shell that it acts on and raises the empty ones, so these figures depend on its size.", "Densities of states are of both spins, and are converged to about 5%, except beside narrow peaks and in dips. Those at the Fermi level are averaged over about 0.1 eV, so beside a steep edge they take in its tail.", "The rest of the states lies in shells that aren't named, such as most elements' outer s, or in no orbital, as between the atoms. Most metals' empty p shells aren't projected on, so their neighbours' counts and shares take in part of that weight.", "The empty d shell of Ca is projected on for the shares, and not for the counts.", "The d shells of Ca and Gd are wide enough to take in part of the neighbours' states, so their weight in the filled states and at the Fermi level can be too high.", "These states are calculated without spin–orbit coupling, which would split Gd 4f.", "The remaining notes are on the crystal's structure and ground state.", "r²SCAN+U can choose the wrong magnetic order, or give one to a crystal that really has none."], "caution": "The crystal's structure or ground state is in some doubt; see the notes after the results.", "structure": {"cell": {"a": 5.375, "b": 7.664, "c": 5.49, "beta": 90.16}, "sites": [["Ca", "1a", 0, 0, 0], ["Ca", "1a", 0.4816, 0, 0.4982], ["Ca", "1b", 0.5027, 0.5, 0.5914], ["Gd", "1b", 0.9817, 0.5, 0.0986], ["Ti", "2c", 0.4898, 0.2473, 0.0436], ["Ti", "2c", 0.9936, 0.2475, 0.5473], ["O", "1a", 0.5706, 0, 0.068], ["O", "1a", 0.9098, 0, 0.5661], ["O", "1b", 0.0741, 0.5, 0.522], ["O", "1b", 0.4035, 0.5, 0.0214], ["O", "2c", 0.1952, 0.2122, 0.2492], ["O", "2c", 0.2875, 0.2072, 0.7508], ["O", "2c", 0.703, 0.2977, 0.3318], ["O", "2c", 0.7897, 0.296, 0.8403]], "relaxed_in": "r²SCAN+U (U = 1.4 eV on Ti)", "starting_structure": "a guess, made by putting other elements into another crystal's structure, and relaxing or resizing it with learned potentials"}, "values": {"filled_shells": {"Gd 5d": {"electrons_per_atom": 1.2, "centre_eV": -6.0, "lower_mark_eV": -7.3, "upper_mark_eV": -4.2}, "Gd 4f": {"electrons_per_atom": 7.1, "centre_eV": -5.64, "lower_mark_eV": -6.1, "upper_mark_eV": -5.0}, "Ti 3d": {"electrons_per_atom": 2.0, "centre_eV": -5.97, "lower_mark_eV": -7.3, "upper_mark_eV": -1.8}, "O 2p": {"electrons_per_atom": 5.0, "centre_eV": -5.38, "lower_mark_eV": -7.1, "upper_mark_eV": -3.8}}, "states_at_the_fermi_level_per_eV_per_atom": 0.16, "mean_states_per_eV_per_atom_in_ranges_from_the_fermi_level": {"−1.5 to 0 eV": 0.033, "−0.3 to 0 eV": 0.13, "0 to 0.3 eV": 0.24, "0 to 1.5 eV": 0.65}, "shares_at_the_fermi_level_percent": {"Ti 3d": 87, "O 2p": 8, "Gd 4f": 1, "Ca 3d": 1, "Gd 5d": 1, "the rest": 1}, "states_at_the_fermi_level_per_eV_per_atom_of_its_element": {"Ca 3d": 0.013, "Gd 5d": 0.018, "Gd 4f": 0.046, "Ti 3d": 0.68, "O 2p": 0.021}}, "ground_state": {"method": "r²SCAN+U", "program": "our DFT code", "energy_above_hull_meV_per_atom": 0, "magnetic_order": "ferromagnetic"}, "notes_on_the_results": {"notes": ["Within 1.5 eV of the Fermi level the density of states, per eV and atom and averaged over about 0.1 eV, is highest (1.65) at the upper end of that range. Unaveraged, it is under 0.002, as in a gap or a very light band, from about −3.48 to −0.58 eV.", "The remaining notes are on the crystal's structure and ground state.", "The electrons with a U may settle in several states, and this is the lowest that a search found in this cell.", "The ground state's Fermi level lies about 0.6 eV above a gap of about 2.8 eV, with 1 electron between them for every 20 atoms.", "The crystal comes out as a metal with its U, which suits insulators: a U favours moments, and an order of charges or orbitals that would open a gap can be missed."]}, "run_times": {"this_property": ["Our DFT code, r²SCAN+U single point with density of states, 2 runs (20 atoms, 245 k-points, 1,296-point k-mesh for the density of states, spin-polarised): 4.3 to 4.7 min each on 16 vCPUs (AMD EPYC).", "Of these, the runs added for the analysis of the shells (methods run: r²SCAN+U) used 74 vCPU-minutes.", "Of these, the runs added for the analysis of the Fermi level (methods run: r²SCAN+U) used 69 vCPU-minutes.", "A calculation may also rest on runs that weren't added for it."]}}